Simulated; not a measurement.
{"formula": "Ge", "space_group": "Fd-3m", "property": "point defect", "of": {"defect": "Si on Ge's site"}, "method": {"name": "HSE06 supercell at one k-point, with the atoms relaxed from where r²SCAN left them after a search in PBEsol, and corrected for its size, with r²SCAN's changes of energy in a larger supercell of 128 atoms", "program": "VASP 6.6.1, with our DFT code for the band gap and the permittivities, and pydefect 0.10.1 for the correction", "known_error": "This sort of defect wasn't checked systematically, but donors' levels deeper than 0.1 eV were 0.3 eV from measured ones on average, and anion vacancies' 0.5 eV; those tests had no larger supercell and no relaxation in the hybrid. This method failed a later check on impurities in Ge, which was that check's only host with a gap under 1 eV. It missed 9 of 19 measured levels, and we allowed at most a fifth. With each missed one put at a band edge, it was off by 31% of the gap on average, and a guess of mid-gap by 24%. That leaves out 11 more, which it hadn't settled or hadn't been run for."}, "notes": ["Only the nearest neighbours are listed, so longer bonds may be left out."], "caution": "Some of these results are doubtful; see the notes after them.", "structure": {"origin_choice": 2, "cell": {"a": 5.673}, "sites": [["Ge", "8a", 0.125, 0.125, 0.125]], "relaxed_in": "r²SCAN", "starting_structure": "a measured one from the Crystallography Open Database"}, "values": {"host_band_gap_eV": 0.77, "stable_charges": [0], "transition_levels": []}, "ground_state": {"method": "r²SCAN", "program": "our DFT code", "energy_above_hull_meV_per_atom": 0, "magnetic_order": "none"}, "notes_on_the_results": {"notes": ["Charges from +2 to −2 were calculated, in a supercell of 54 atoms whose images lie 12.0 Å apart. There, at one mean-value k-point, away from Γ, VASP relaxed 13 defect structures with PBEsol, and then, with r²SCAN, the best at each charge that the defect held. A relaxation stops, often at its first step in the second functional, once it is predicted to gain under 4 meV more in the first or 8 meV in the second, and that gain is counted. One that runs out of steps may have up to 50 meV left. The size correction (after Kumagai and Oba) uses a static permittivity of 17.5. Across a direct gap of only 0.37 eV that permittivity may be too large, and so the correction too small.", "VASP then relaxed the perfect cell and one of the defect's structures in HSE06, on the same lattice. The perfect cell's atoms hardly moved. The valence-band top is the perfect cell's highest level, moved by r²SCAN's step from its k-point to the true top, and the gap of 0.8 eV is HSE06's by our DFT code.", "With r²SCAN, VASP also relaxed the states that are stable or nearly so in a larger supercell, of 128 atoms whose images lie 16.0 Å apart, and corrected them likewise. That changed their energies by 0.00 eV at 0. HSE06 wasn't run in that cell, and its energies at those charges are given the same changes.", "The defect is neutral at every Fermi level, with no level found in the gap. No positive state was found to be stable in the gap. No negative state was found to be stable in the gap.", "Counting from the valence-band top, the study from r²SCAN's energies, in the same gap, has no level in the gap.", "At a charge of 0, it has 4 Ge at 2.42 Å, where Ge had 4 Ge at 2.46 Å.", "The defect's own relaxation in HSE06 gained 0.00 eV at 0.", "The remaining notes are on the crystal's structure and ground state.", "In r²SCAN, a gap as narrow as this crystal's is often half the real one, or less."]}, "run_times": {"this_property": ["Our DFT code, r²SCAN single point (2 atoms, 6×6×6 k-mesh): 4 s on 4 vCPUs (Intel Xeon).", "Our DFT code, HSE06 single point with band energies (2 atoms, 7×7×7 k-mesh, bands at 3 k-points): 10 s on 16 vCPUs (AMD EPYC).", "Our DFT code, r²SCAN single point with band energies (2 atoms, 7×7×7 k-mesh, bands at 4 k-points): 5 s on 4 vCPUs (Intel Xeon).", "Our DFT code, r²SCAN DFPT Γ-point phonons, permittivity and Born charges with their ground state (2 atoms, 9×9×9 k-mesh, 9×9×9 k-mesh for the density and further k-points of its own for the field's response): 20 s on 4 vCPUs (Intel Xeon).", "pydefect, finite-size charge corrections, 12 runs: 2 s each on 4 vCPUs (AMD EPYC), summing to 24 s.", "Its runs, timed or not, include those on the perfect crystal, and the semilocal search for the defect's structures."]}}